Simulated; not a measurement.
{"conductor": "RuAl (CsCl type)", "grain_boundary": "asymmetric 52.2° boundary (3 -4 0)/(2 -11 10) (Σ75)", "guest": "O", "series": ["One O atom in each repeat of the asymmetric 52.2° boundary (3 -4 0)/(2 -11 10) (Σ75) of RuAl (CsCl type)"], "method_of_the_energies": "Plane-wave PAW DFT in our DFT code, at 0 K, without vibrations or spin–orbit coupling. The periodic cell has 312 atoms, and two boundaries about 16 Å apart, which an inversion makes alike. r²SCAN relaxed its atoms (to 0.015 eV/Å, on a coarser mesh, and without the program's test for saddles) and its third vector. The energies are single points on a mesh of 16 k-points in the whole zone, in a single layer along the normal, with a Gaussian smearing of 0.15 eV extrapolated to none, and with the search for lower electronic states on. Those in PBEsol and RPBE are on r²SCAN's structures, scaled evenly to each method's own bulk volume. The plane waves fade out smoothly around 540 eV in r²SCAN, 510 eV in PBEsol and 510 eV in RPBE. The segregation energy is the cost of moving the guest to the boundary from the perfect crystal, so a negative one favours the boundary. In the perfect crystal the guest is taken as an added atom, and has the lowest of 1 form that r²SCAN relaxed, in holes that a learned potential proposed. That cell is fixed, and has 144 sites and 70 k-points. Any of the host's formula units that are gained or lost count at the bulk's energy. The clean boundary has the same cutoffs and k-points.", "method_of_the_resistance": "Landauer transmission at zero bias between two semi-infinite perfect crystals, from plane-wave PAW DFT in our DFT code, in r²SCAN, PBEsol and LAK (the meta-GGA of Lebeda, Aschebrock and Kümmel), all on one structure. The junction's potential comes from a slab of 459 atoms, with about 15 Å or more of each crystal, k-points that span 38 Å or more, a Gaussian smearing of 0.1 eV and no search for lower electronic states. Each crystal's potential comes from a bulk run of its own. The plane waves fade out smoothly around 540 eV in r²SCAN, 510 eV in PBEsol and 570 eV in LAK. The conductance per area, G, is averaged over the electrons' energies at 300 K, with the atoms at rest, and is summed over 50 inequivalent k-points in r²SCAN, on a fixed mesh of 12×8. With G₁ and G₂ the perfect crystals' ballistic conductances, the specific resistance is 1/G − (1/G₁ + 1/G₂)/2, a formula that takes the arriving electrons' directions to be randomised. 1 fΩ m² is 10⁻¹⁵ Ω m². The junction is one boundary of the periodic cell, cut midway to the next on each side, and not relaxed again. The program's second, refined self-consistent run was left out.", "structure_found_by": "The clean boundary is the lowest that r²SCAN relaxed after a search on learned potentials. The learned potential PET-MAD relaxed one O atom in each of 222 of the boundary's holes, which gave 127 unlike sites that lie within 4 Å of its plane and beside a disturbed atom. This series takes that potential's three lowest, and others spread evenly over its ranks. This one was number 90 from the lowest, and r²SCAN relaxed it, with no annealing. The guests repeat with the cell.", "tests": "For three lone O and C atoms at such boundaries in Ru and Cu, finer meshes at the boundary changed the segregation energy by at most 0.025 eV (2.5%). A finer sum over k-points, with 15 Å of each crystal in place of 11, changed the added resistance by at most 3% of itself. Thicker grains weren't tested with a guest. Without one, grains about 1.7 times as thick changed the resistance by 7% in MoSi2, by 4% in Cu and by under 2% in seven other conductors. On 15 ordered grain boundaries in 11 conductors, 25 Å of each crystal in the slab changed the resistance by at most 0.5%. As a second code, SIESTA with TBtrans repeated 21 of our smaller general boundaries and faults in PBEsol, on the same structures and by the same formula. Of those, 9 had guests, and all were drawn at random. Our DFT code's whole resistance differed from SIESTA's by a median 0.9%, and by at most 19%.", "lab_check": "We found no usable measurement of what a known amount of an impurity adds to a boundary's resistance. On elemental metals' clean boundaries this method missed its lab check, as in earlier studies, since real polycrystals resisted up to several times as much. These energies haven't been compared with measurements.", "geometry": {"chosen": "At random, from the boundaries with unlike planes on the two sides that fit a small periodic cell, are turned by over 15° and lie over 10° from a symmetric one, leaving out those near Σ3 to Σ11. It stands for a general boundary, but isn't a draw from a real film's.", "lower grain": {"plane": "(3 -4 0)", "along_x": "[0 0 -1]"}, "upper grain": {"plane": "(2 -11 10)", "along_x": "[-1 -2 -2]"}, "disorientation_deg": 52.2, "that_smallest_equivalent_rotation's_axis_from_the_boundary's_normal_deg": 90, "sigma": 75, "largest_strain_of_either_grain_in_the_plane_percent": 0.0, "r²SCAN_lattice_constants_A": [2.983, 2.983, 2.983]}, "guests_per_nm2": 0.75, "segregation_energy_eV": {"r²SCAN": 0.15, "PBEsol": 0.12, "RPBE": 0.1}, "resistance": {"r²SCAN": {"specific_resistance_fOhm_m2": 1.61, "conductance_per_fOhm_m2": 0.4267, "perfect_crystal's_ballistic_conductance_per_fOhm_m2": {"lower grain": 1.36, "upper grain": 1.36}, "percent_of_channels_reflected": {"lower grain": 68.6, "upper grain": 68.7}, "percent_that_must_reflect_for_want_of_a_channel_at_the_same_wavevector_of_this_cell": {"lower grain": 4.0, "upper grain": 4.0}, "change_in_the_resistance_on_every_other_k_point_percent": -0.5}, "PBEsol": {"specific_resistance_fOhm_m2": 1.51, "conductance_per_fOhm_m2": 0.4454, "perfect_crystal's_ballistic_conductance_per_fOhm_m2": {"lower grain": 1.36, "upper grain": 1.37}, "percent_of_channels_reflected": {"lower grain": 67.3, "upper grain": 67.4}, "percent_that_must_reflect_for_want_of_a_channel_at_the_same_wavevector_of_this_cell": {"lower grain": 4.0, "upper grain": 4.0}, "change_in_the_resistance_on_every_other_k_point_percent": -0.4}, "LAK": {"specific_resistance_fOhm_m2": 1.72, "conductance_per_fOhm_m2": 0.4062, "perfect_crystal's_ballistic_conductance_per_fOhm_m2": {"lower grain": 1.35, "upper grain": 1.36}, "percent_of_channels_reflected": {"lower grain": 70.0, "upper grain": 70.1}, "percent_that_must_reflect_for_want_of_a_channel_at_the_same_wavevector_of_this_cell": {"lower grain": 4.0, "upper grain": 4.0}, "change_in_the_resistance_on_every_other_k_point_percent": 0.3}}, "its_range_across_methods_as_percent_of_their_mean": 13.2, "resistivity_that_one_such_boundary_across_a_line_every_10_nm_would_add_uOhm_cm": {"r²SCAN": 16.1, "PBEsol": 15.1, "LAK": 17.2}, "the_clean_boundary": {"r²SCAN_energy_J_m2": 1.7, "specific_resistance_fOhm_m2": {"r²SCAN": 1.34, "PBEsol": 1.28, "LAK": 1.41}}, "added_resistance": {"fOhm_m2": {"r²SCAN": 0.268, "PBEsol": 0.233, "LAK": 0.311}, "as_percent_of_the_clean": {"r²SCAN": 20.0, "PBEsol": 18.2, "LAK": 22.0}, "agreement": "Every method has the resistance rise.", "fOhm_m2_on_every_other_k_point": {"r²SCAN": 0.269, "PBEsol": 0.234, "LAK": 0.316}}, "the_boundary": {"about": "In r²SCAN, against the perfect crystal with as many atoms. An atom is disturbed if its dozen or so nearest neighbours lie, as a root mean square, over 0.26 Å from their places on either side, where one of the wrong element counts as missing. Those counts, the distances and the holes are of the host's atoms alone. A guest's neighbours reach to 1.25 times its shortest bond to another element, allowing for the atoms' sizes.", "guests": [{"height_over_the_boundary's_plane_A": 2.5, "neighbours_A": [["Al", 1.85], ["Al", 1.85], ["Ru", 2.08], ["Ru", 2.15], ["Ru", 2.18], ["Ru", 2.25]], "Voronoi_volume_A3": 8.7, "Bader_charge_e": -1.44}], "the_guest_in_the_bulk": {"sort": "an added atom", "neighbours_A": [["Al", 1.81], ["Al", 1.81], ["Ru", 2.16], ["Ru", 2.16], ["Ru", 2.16], ["Ru", 2.16]], "Voronoi_volume_A3": 8.4, "Bader_charge_e": -1.46}, "farthest_that_a_host_atom_moved_A": 0.4, "with_the_guests": {"repeat's_area_A2": 133.5, "excess_volume_A3_per_A2": 0.41, "disturbed_atoms_per_nm2": 36.7, "thickness_of_their_layer_A": 6.7, "change_in_pairs_within_2.78_A_per_nm2": {"Al–Al": 7.5, "Al–Ru": -33.0, "Ru–Ru": 11.2}, "shortest_distances_A": {"Al–Al": {"here": 2.5, "in_the_bulk": 2.98}, "Al–Ru": {"here": 2.4, "in_the_bulk": 2.58}, "Ru–Ru": {"here": 2.35, "in_the_bulk": 2.98}}, "roomiest_hole's_distance_to_its_atoms_A": {"here": 2.22, "in_the_bulk": 1.67}}, "clean": {"repeat's_area_A2": 133.5, "excess_volume_A3_per_A2": 0.36, "disturbed_atoms_per_nm2": 35.2, "thickness_of_their_layer_A": 5.2, "change_in_pairs_within_2.78_A_per_nm2": {"Al–Al": 6.7, "Al–Ru": -33.0, "Ru–Ru": 10.5}, "shortest_distances_A": {"Al–Al": {"here": 2.46, "in_the_bulk": 2.98}, "Al–Ru": {"here": 2.38, "in_the_bulk": 2.58}, "Ru–Ru": {"here": 2.37, "in_the_bulk": 2.98}}, "roomiest_hole's_distance_to_its_atoms_A": {"here": 2.21, "in_the_bulk": 1.67}}}, "structure": {"repeat_in_the_plane_A": [[8.9491, 0.0, 0.0], [-2.983, 14.9152, 0.0]], "lower_crystal": {"fills_the_heights_below_A": -0.149, "vectors_A": [[-2.983, 0.0, 0.0], [0.0, -14.9152, 0.0], [0.0, -4.1763, 0.5966]], "atoms_A": [["Ru", 4.475, 7.458, 0.0], ["Al", 2.983, 9.546, -0.298]]}, "atoms_between_A": [["Ru", 4.479, 7.453, -0.004], ["Ru", -1.492, 7.458, 0.0], ["Ru", 1.488, 7.462, 0.004], ["Al", 2.978, 5.362, 0.241], ["Al", 5.972, 5.359, 0.248], ["Al", -0.003, 5.364, 0.26], ["Ru", 1.484, 3.276, 0.596], ["Ru", 4.468, 3.282, 0.599], ["Ru", 7.461, 3.281, 0.602], ["Al", -0.016, 1.192, 0.904], ["Al", 5.972, 1.2, 0.915], ["Al", 2.978, 1.199, 0.917], ["Ru", 1.49, 14.021, 1.176], ["Ru", 4.467, 14.018, 1.185], ["Ru", -1.493, 14.02, 1.187], ["Al", -0.004, 11.929, 1.469], ["Al", 2.992, 11.931, 1.494], ["Al", 5.963, 11.937, 1.501], ["Ru", 1.496, 9.851, 1.833], ["Ru", 4.491, 9.85, 1.835], ["Ru", -1.494, 9.849, 1.835], ["Al", 3.006, 7.757, 2.079], ["Al", 5.974, 7.752, 2.087], ["Al", -0.001, 7.757, 2.09], ["Ru", 4.477, 5.643, 2.325], ["Ru", 1.508, 5.658, 2.327], ["Ru", 7.454, 5.653, 2.341], ["Al", 2.966, 3.565, 2.695], ["Al", 5.969, 3.571, 2.703], ["Al", -0.006, 3.58, 2.71], ["Ru", 1.453, 1.489, 2.995], ["Ru", 4.473, 1.499, 3.002], ["Ru", 7.445, 1.495, 3.028], ["Al", 0.0, 14.33, 3.263], ["Al", 5.932, 14.31, 3.264], ["Al", 2.966, 14.319, 3.272], ["Ru", 1.471, 12.227, 3.555], ["Ru", -1.476, 12.232, 3.572], ["Ru", 4.47, 12.232, 3.598], ["Al", 3.02, 10.166, 3.946], ["Al", -0.004, 10.154, 3.952], ["Al", 5.983, 10.167, 3.972], ["Ru", 1.533, 8.078, 4.146], ["Ru", -1.482, 8.067, 4.177], ["Ru", 4.503, 8.065, 4.182], ["Al", 0.032, 5.961, 4.332], ["Al", 5.939, 5.947, 4.372], ["Al", 3.036, 5.952, 4.374], ["Ru", 4.453, 3.851, 4.793], ["Ru", 1.483, 3.888, 4.813], ["Ru", 7.447, 3.886, 4.83], ["Al", 2.923, 1.804, 5.049], ["Al", 5.942, 1.82, 5.143], ["Al", -0.031, 1.825, 5.152], ["Ru", -1.54, 14.628, 5.319], ["Ru", 1.455, 14.658, 5.368], ["Ru", 4.429, 14.624, 5.386], ["Al", 2.869, 12.552, 5.591], ["Al", 6.037, 12.529, 5.617], ["Al", 0.023, 12.528, 5.658], ["Ru", 1.531, 10.469, 6.03], ["Ru", -1.468, 10.467, 6.116], ["Ru", 4.517, 10.508, 6.139], ["Al", 0.073, 8.386, 6.201], ["Al", 3.069, 8.396, 6.251], ["Al", 5.985, 8.368, 6.286], ["Ru", 7.509, 6.206, 6.369], ["Ru", 1.538, 6.256, 6.387], ["Ru", 4.533, 6.213, 6.51], ["Al", 5.878, 4.117, 6.895], ["Al", 2.956, 4.21, 6.914], ["Al", 0.028, 4.129, 6.946], ["Al", 2.862, -0.017, 7.252], ["Ru", 4.276, 2.132, 7.309], ["Al", 8.886, 0.039, 7.317], ["Ru", 1.488, 2.119, 7.336], ["Al", 5.872, 0.131, 7.366], ["Ru", 7.394, 2.188, 7.414], ["Ru", 4.403, 12.77, 7.601], ["Ru", -1.485, 12.866, 7.804], ["Ru", 1.48, 12.868, 7.921], ["Al", 0.117, 10.708, 8.148], ["Al", 2.993, 10.699, 8.212], ["Al", 0.096, 6.528, 8.281], ["Ru", -1.371, 8.566, 8.305], ["Ru", 1.602, 8.614, 8.332], ["Al", 3.028, 6.592, 8.336], ["Al", 6.15, 6.457, 8.356], ["Al", 6.048, 10.702, 8.388], ["Ru", 4.611, 8.59, 8.547], ["Ru", 1.219, 0.497, 9.48], ["Ru", 5.731, 13.331, 9.529], ["Ru", 3.295, 14.001, 9.541], ["Ru", 5.278, 1.845, 9.558], ["Ru", 0.22, 3.332, 9.604], ["Al", 0.755, 14.723, 9.613], ["Ru", 4.302, 4.858, 9.626], ["Al", 2.762, 2.723, 9.646], ["Al", 7.716, 1.216, 9.737], ["Al", 6.718, 3.915, 9.878], ["Al", 1.549, 5.402, 10.296], ["Al", 0.188, 8.358, 10.334], ["Ru", -1.099, 6.198, 10.338], ["Ru", 2.979, 7.56, 10.546], ["Ru", 1.972, 10.453, 10.595], ["Al", 5.406, 7.015, 10.675], ["Ru", 6.831, 9.144, 10.691], ["Al", 4.424, 9.699, 10.89], ["Al", -0.463, 11.09, 11.085], ["Ru", 6.068, 11.695, 11.182], ["Ru", 1.216, 12.989, 11.257], ["Al", 3.64, 12.397, 11.357], ["Al", -1.254, 13.796, 11.471], ["O", 1.489, 8.518, 11.638], ["Ru", 3.147, 1.02, 11.649], ["Ru", 5.175, 14.549, 11.657], ["Al", 5.62, 0.316, 11.706], ["Al", 0.678, 1.764, 11.744], ["Al", 4.641, 3.096, 11.845], ["Ru", 7.122, 2.386, 11.901], ["Ru", 2.165, 3.783, 12.001], ["Al", -0.353, 4.441, 12.145], ["Ru", 6.073, 5.15, 12.26], ["Al", 3.599, 5.852, 12.404], ["Ru", 1.035, 6.57, 12.493], ["Al", 7.463, 7.32, 12.623], ["Ru", 5.009, 8.005, 12.82], ["Ru", 0.018, 9.39, 12.943], ["Al", 2.666, 8.72, 13.05], ["Ru", 4.06, 10.774, 13.149], ["Al", 6.528, 10.049, 13.164], ["Al", 1.591, 11.459, 13.287], ["Ru", -0.891, 12.138, 13.349], ["Al", 5.587, 12.841, 13.532], ["Ru", 3.104, 13.547, 13.556], ["Al", 0.635, 14.229, 13.573], ["Ru", 1.128, 0.029, 13.699], ["Ru", 5.09, 1.439, 13.892], ["Al", 7.564, 0.74, 13.893], ["Al", 2.619, 2.11, 13.951], ["Ru", 0.149, 2.791, 14.063], ["Al", 6.609, 3.498, 14.181], ["Ru", 4.109, 4.171, 14.24], ["Al", 1.615, 4.88, 14.353], ["Ru", -0.871, 5.596, 14.451], ["Al", 5.581, 6.256, 14.599], ["Ru", 3.073, 6.96, 14.734], ["Al", 0.592, 7.69, 14.865], ["Ru", 7.058, 8.374, 14.951], ["Al", 4.552, 9.108, 15.11], ["Ru", 2.049, 9.783, 15.169], ["Al", -0.419, 10.462, 15.29], ["Ru", 6.047, 11.168, 15.394], ["Al", 3.563, 11.854, 15.459], ["Ru", 1.08, 12.551, 15.525], ["Al", -1.4, 13.249, 15.632], ["Ru", 5.066, 13.944, 15.771], ["Al", 2.586, 14.636, 15.818]], "upper_crystal": {"fills_the_heights_above_A": 15.868, "vectors_A": [[-8.9491, 0.0, 0.0], [2.983, -14.9152, 0.0], [3.9774, 1.3921, 0.1989]], "atoms_A": [["Ru", 8.055, -0.975, 15.719], ["Al", 5.569, -0.279, 15.818]]}}, "run_times": ["relaxations of the guest in the boundary's holes, on the learned potential PET-MAD (312 atoms): 1,432 s on 32 vCPUs (AMD EPYC).", "r²SCAN relaxation of the boundary with its guest, in our DFT code (312 atoms): 809 s on 32 vCPUs (Intel Xeon).", "r²SCAN single points of the grains' perfect crystals, in our DFT code, 2 runs (2 atoms): 7 to 11 s each on one H200.", "r²SCAN relaxation of the clean boundary, in our DFT code (310 atoms): 16 s on one H200.", "relaxations of the guest in the perfect crystal's holes, on the learned potential PET-MAD (145 atoms): 108 s on 32 vCPUs (AMD EPYC).", "r²SCAN relaxation of the guest in the perfect crystal, in our DFT code (145 atoms): 10 s on one H200.", "r²SCAN single point of the perfect supercell, in our DFT code, 2 runs (144 atoms): 10 to 57 s each on one H200.", "r²SCAN single point of the guest in the perfect crystal, in our DFT code (145 atoms): 59 s on one H200.", "PBEsol relaxation of the bulk, in our DFT code (2 atoms): 6 s on 16 vCPUs (AMD EPYC).", "PBEsol single point of the guest in the perfect crystal, in our DFT code (145 atoms): 39 s on one H200.", "PBEsol single point of the perfect supercell, in our DFT code (144 atoms): 30 s on one H200.", "RPBE relaxation of the bulk, in our DFT code (2 atoms): 6 s on 16 vCPUs (AMD EPYC).", "RPBE single point of the guest in the perfect crystal, in our DFT code (145 atoms): 38 s on one H200.", "RPBE single point of the perfect supercell, in our DFT code (144 atoms): 30 s on one H200.", "r²SCAN single point of the bicrystal with its guests, in our DFT code (312 atoms): 146 s on one H100.", "PBEsol single point of the bicrystal with its guests, in our DFT code (312 atoms): 89 s on one H100.", "PBEsol single points of the grains' perfect crystals, in our DFT code (2 atoms): 10 s on one H200.", "RPBE single point of the bicrystal with its guests, in our DFT code (312 atoms): 83 s on one H100.", "RPBE single points of the grains' perfect crystals, in our DFT code (2 atoms): 10 s on one H200.", "r²SCAN single point of the bicrystal, in our DFT code (310 atoms): 264 s on one H100.", "PBEsol single point of the bicrystal, in our DFT code (310 atoms): 63 s on one H200.", "RPBE single point of the bicrystal, in our DFT code (310 atoms): 69 s on one H200.", "r²SCAN transmission in our DFT code (459 atoms): 814 s on one H100.", "PBEsol transmission in our DFT code (459 atoms): 741 s on one H100.", "LAK transmission in our DFT code (459 atoms): 952 s on one H100.", "r²SCAN transmission in our DFT code (458 atoms): 410 s on one H200.", "PBEsol transmission in our DFT code (458 atoms): 364 s on one H200.", "LAK transmission in our DFT code (458 atoms): 441 s on one H200.", "r²SCAN relaxation of the boundary with its guests taken out again, in our DFT code (310 atoms): 20 s on one H100."]}